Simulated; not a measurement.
{"formula": "Sr2MgRh4Ge3", "space_group": "P-4m2", "property": "Bader charges", "method": {"name": "r²SCAN, with Bader's analysis of the density", "program": "our DFT code", "known_error": "In our tests on over 100 crystals, our DFT code's and VASP's mean charges of an element differed by 0.01 e in the median, and by about 0.3 e at most, in perchlorates, where our DFT code's match a calculation with all the electrons."}, "notes": ["Sites are numbered by element in the order of the structure's list, and are given only where an element's atoms differ by 0.05 e or more.", "A Bader charge is not an oxidation state: in a salt it's usually smaller, and in an alloy it also counts how the atoms share the space.", "Our own script averages the atoms' charges, and gives any maximum of the density on a bond between two like atoms of a non-metal or metalloid to those atoms.", "Electrons between the atoms, as in an electride, count as an atom's unless the density has a maximum there."], "structure": {"cell": {"a": 4.239, "c": 10.539}, "sites": [["Sr", "2g", 0, 0.5, 0.2539], ["Mg", "1a", 0, 0, 0], ["Rh", "1c", 0.5, 0.5, 0.5], ["Rh", "1d", 0, 0, 0.5], ["Rh", "2g", 0, 0.5, 0.8619], ["Ge", "1b", 0.5, 0.5, 0], ["Ge", "2g", 0, 0.5, 0.6214]], "relaxed_in": "r²SCAN", "starting_structure": "a calculated one from the Alexandria database"}, "values": {"mean_charges_e": {"Sr": 1.38, "Mg": 1.52, "Rh": -1.0, "Ge": -0.1}, "charges_of_unlike_sites_e": {"Rh1": -0.61, "Rh2": -0.61, "Rh3": -1.38, "Ge1": -0.29, "Ge2": 0.0}, "mean_basin_volumes_Å3": {"Sr": 17.5, "Mg": 6.1, "Rh": 23.2, "Ge": 18.5}}, "ground_state": {"method": "r²SCAN", "program": "our DFT code", "energy_above_hull_meV_per_atom": 17, "magnetic_order": "none"}, "run_times": {"this_property": ["Our DFT code, r²SCAN single point with Bader charges (10 atoms, 486 k-points): 48 s on 4 vCPUs (AMD EPYC)."]}}